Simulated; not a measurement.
{"formula": "ZrMnGa", "space_group": "Amm2", "property": "electric field gradients and quadrupole couplings", "method": {"name": "r²SCAN", "program": "dft", "known_error": "In our tests on 74 crystals, none a known magnet or with a U, 83 quadrupole couplings lay typically 10% from the measured ones, but small ones can be far off, and in four salts with nearly degenerate d orbitals Fe's Mössbauer splittings were mostly 1.6 to 3 times too large."}, "notes": ["The gradients are for atoms at rest. Vzz is the tensor's principal value of largest size. A coupling is the size of eQVzz/h, for the isotope's tabulated quadrupole moment Q (Stone, IAEA, INDC(NDS)-0833, 2021). A site's number counts its element's sites in the structure's order.", "The remaining notes are on the crystal's structure and ground state.", "A non-collinear magnetic order, of which none was calculated, may be lower.", "r²SCAN can give a metal moments that are too large, or that the real one lacks, and can choose the wrong order.", "r²SCAN's large moments on Mn made several metals' volumes over 5% too large in our tests."], "caution": "Some of these results are doubtful; see the notes after them.", "values": {"sites": {"Zr1": {"Vzz_1e21_V_per_m2": -2.55, "asymmetry": 0.88, "isotope": "91Zr", "quadrupole_coupling_size_MHz": 10.8, "highest_NQR_line_MHz": 2.93}, "Zr2": {"Vzz_1e21_V_per_m2": 4.5, "asymmetry": 0.83, "isotope": "91Zr", "quadrupole_coupling_size_MHz": 19.1, "highest_NQR_line_MHz": 5.2}, "Mn1": {"Vzz_1e21_V_per_m2": 1.62, "asymmetry": 0.88, "isotope": "55Mn", "quadrupole_coupling_size_MHz": 12.9, "highest_NQR_line_MHz": 3.48}, "Mn2": {"Vzz_1e21_V_per_m2": 1.19, "asymmetry": 0.49, "isotope": "55Mn", "quadrupole_coupling_size_MHz": 9.48, "highest_NQR_line_MHz": 2.73}, "Mn3": {"Vzz_1e21_V_per_m2": 2.55, "asymmetry": 0.3, "isotope": "55Mn", "quadrupole_coupling_size_MHz": 20.3, "highest_NQR_line_MHz": 6.0}, "Ga1": {"Vzz_1e21_V_per_m2": -4.22, "asymmetry": 0.55, "Vzz_axis": "at 83° to its shortest bond (to Mn)", "isotope": "69Ga", "quadrupole_coupling_size_MHz": 17.5, "highest_NQR_line_MHz": 9.16}, "Ga2": {"Vzz_1e21_V_per_m2": -5.46, "asymmetry": 0.65, "isotope": "69Ga", "quadrupole_coupling_size_MHz": 22.6, "highest_NQR_line_MHz": 12.1}}}, "structure": {"cell": {"a": 8.489, "b": 5.3, "c": 9.039}, "sites": [["Zr", "4c", 0.1816, 0, 0], ["Zr", "4c", 0.3022, 0, 0.3325], ["Mn", "2a", 0, 0, 0.4977], ["Mn", "2b", 0.5, 0, 0.8327], ["Mn", "4d", 0, 0.2454, 0.2543], ["Ga", "4c", 0.2465, 0, 0.6686], ["Ga", "4e", 0.5, 0.2418, 0.0756]], "relaxed_in": "r²SCAN", "starting_structure": "a calculated one from the Materials Project"}, "ground_state": {"method": "r²SCAN", "program": "dft", "energy_above_hull_meV_per_atom": 47, "magnetic_order": "antiferromagnetic"}, "notes_on_the_results": {"notes": ["By Löwdin's projections, Ga1's p orbital along the axis of Vzz holds 1.02 electrons, and the two across it 0.87 each on average; Ga2's p orbital along the axis of Vzz holds 1.00 electrons, and the two across it 0.79 each on average. These counts move charge from anions to cations, so they compare only between sites with like neighbours, and to about 0.03 electron. In our tests such counts followed large changes of a gradient, but not always those of about 10%.", "At Zr1, Zr2, Mn1, Mn2 and Mn3, a coarser mesh of k-points may change the gradient by up to a quarter, or by 0.04 × 10²¹ V/m² where it is small.", "The gradients are those of the magnetic state, whose order, uneven filling of the orbitals or slight distortion can give a site a gradient or an asymmetry that the structure's symmetry forbids. Where it makes a site's atoms differ, the largest is given. Vzz runs from −5.46 to −4.47 at Ga2 and from −2.54 to +2.55 at Mn3. An NQR line leaves out the hyperfine field of that order, which would split it.", "Where the asymmetry is near 1, Vzz's sign and axis say little.", "The remaining notes are on the crystal's structure and ground state.", "In its magnetic order, a distortion shifts atoms by up to 0.04 Å, which is averaged out in the structure that is given."]}, "run_times": {"this_property": ["r²SCAN single point with electric field gradients, 2 runs (24 atoms, spin-polarised): 3.2 min (224 k-points) and 6.4 min (450 k-points) on 16 vCPUs (Intel Xeon).", "r²SCAN single point (24 atoms, 240 k-points, spin-polarised): 5.9 min on 16 vCPUs (Intel Xeon).", "Together these used 4.1 vCPU-hours."]}}